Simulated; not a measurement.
{"formula": "LiSi2N3", "space_group": "Cmc2_1", "property": "point defect", "of": {"defect": "interstitial Si"}, "method": {"name": "HSE06 supercell at one k-point, with the atoms held where r²SCAN left them after a search in PBEsol, and corrected for its size", "program": "VASP 6.6.1, with our DFT code for the band gap and the permittivities, and pydefect 0.10.1 for the correction"}, "notes": ["Charges from +4 to −4 were calculated, in a supercell of 96 atoms whose images lie 10.6 Å apart. There, at one mean-value k-point, away from Γ, VASP relaxed 30 defect structures with PBEsol, and then, with r²SCAN, the best at each charge that the defect held. A relaxation stops, often at its first step in the second functional, once it is predicted to gain under 4 meV more in the first or 8 meV in the second, and that gain is counted. One that runs out of steps may have up to 50 meV left. The size correction (after Kumagai and Oba) uses a static permittivity of 7.7 to 9.5 by axis.", "The remaining notes are on the crystal's structure and ground state.", "The gap in r²SCAN is typically 20 to 30% too narrow, by our tests."], "caution": "Some of these results are doubtful; see the notes after them.", "structure": {"cell": {"a": 9.206, "b": 5.286, "c": 4.778}, "sites": [["Li", "4a", 0, 0.159, 0], ["Si", "8b", 0.1658, 0.3366, 0.4875], ["N", "4a", 0, 0.2255, 0.5666], ["N", "8b", 0.1981, 0.3606, 0.126]], "relaxed_in": "r²SCAN", "starting_structure": "a calculated one from the Materials Project"}, "values": {"host_band_gap_eV": 6.51, "stable_charges": null, "transition_levels": [{"charges": "+4/+3", "above_valence_band_eV": 1.51, "below_conduction_band_eV": 4.99}, {"charges": "+3/+2", "above_valence_band_eV": 2.19, "below_conduction_band_eV": 4.32}, {"charges": "+2/+1", "above_valence_band_eV": 3.04, "below_conduction_band_eV": 3.47}, {"charges": "+1/-1", "above_valence_band_eV": null, "below_conduction_band_eV": null}, {"charges": "-1/-2", "above_valence_band_eV": 4.07, "below_conduction_band_eV": 2.44}, {"charges": "-2/-3", "above_valence_band_eV": 5.62, "below_conduction_band_eV": 0.89}]}, "ground_state": {"method": "r²SCAN", "program": "our DFT code", "energy_above_hull_meV_per_atom": 0, "magnetic_order": "none"}, "notes_on_the_results": {"notes": ["VASP then ran HSE06 on eight of the defect's structures and on the perfect cell, with the atoms held. Those are the states that were stable in r²SCAN or might become so, and the hybrid hasn't tested any other charge. The valence-band top is the perfect cell's highest level, moved by r²SCAN's step from its k-point to the true top, and the gap of 6.5 eV is HSE06's by our DFT code.", "The study in r²SCAN has these doubts. The closed shell at a charge of 0 came out unstable beside a stable open one, from whose structure it wasn't started. So a lower form or spin of it may have been missed, and its energy and levels aren't settled. The hybrid ran only on its structures, so a level beside a charge of 0 isn't settled here either.", "As the Fermi level rises through the gap, the defect's charge seems to go from +4 to +3, then +2, then +1, then −1, then −2, then −3. (+4/+3) lies 1.51 eV above the valence-band top and 4.99 eV below the conduction-band bottom. (+3/+2) lies 2.19 eV above the valence-band top and 4.32 eV below the conduction-band bottom. (+2/+1) lies 3.04 eV above the valence-band top and 3.47 eV below the conduction-band bottom. (+1/−1) isn't settled, and came out 3.86 eV above the valence-band top and 2.65 eV below the conduction-band bottom. It takes more than one electron at once (negative U), and there the charge 0 lies 0.83 eV higher. (−1/−2) lies 4.07 eV above the valence-band top and 2.44 eV below the conduction-band bottom. (−2/−3) lies 5.62 eV above the valence-band top and 0.89 eV below the conduction-band bottom.", "Counting from the valence-band top, the study from r²SCAN's energies, in the same gap, has (+4/+3) at 1.36 eV; (+3/+2) at 2.35 eV; (+2/+1) at 3.06 eV; (+1/−1) at 3.86 eV; (−1/−2) at 4.23 eV; (−2/−3) at 5.62 eV. Not all of that study's levels are settled.", "At a charge of +2, it has 2 N at 1.78 to 1.98 Å, and one Li atom has moved 1.9 Å away from it. At a charge of +1, with one unpaired electron and 56% of the atoms' spin on one Si, it has 2 N at 1.79 to 2.07 Å, and one Li atom has moved 1.7 Å away from it. At a charge of +3, with one unpaired electron and 71% of the atoms' spin on one Si and one N, it has 3 N at 1.78 to 1.93 Å, and one Li atom has moved 2.3 Å away from it. At a charge of +4, it has 5 N at 1.86 to 1.94 Å, and one Li atom has moved 2.0 Å away from it. At a charge of −1, with one unpaired electron and 63% of the atoms' spin on one Si and one N, it has 1 N at 1.67 Å, and one N atom has moved 2.1 Å off its site.", "Each charge's spin was chosen at a k-point that splits degenerate levels, and in PBEsol unless another came close there, so a higher one may be the true one. Only its likeliest places were calculated, so a lower one may have been missed. At a charge of +3 and +4 it has pushed one Li so far that it may have taken that atom's site, and left that atom as the interstitial. The two may then cost less apart. Only the nearest neighbours are listed, so longer bonds may be left out.", "HSE06 often makes so wide a gap too narrow, by a few tenths of an eV or, in the widest, by over 2 eV, so levels may lie further from one edge or both than is given, and one just inside the true gap may be missed."], "on_the_method": {"known_error": "This sort of defect wasn't checked systematically, but donors' levels deeper than 0.1 eV were 0.3 eV from measured ones on average, and anion vacancies' 0.5 eV."}}, "run_times": {"this_property": ["Our DFT code, r²SCAN single point (12 atoms, 96 k-points): 4 s on 4 vCPUs (Intel Xeon 6975P-C).", "Our DFT code, HSE06 single point with band energies (12 atoms, 48 k-points, bands at 6 k-points): 32 s on 16 vCPUs (AMD EPYC).", "Our DFT code, r²SCAN single point with band energies (12 atoms, 216 k-points, bands at 4 k-points): 13 s on 4 vCPUs (Intel Xeon).", "Our DFT code, r²SCAN DFPT Γ-point phonons, permittivity and Born charges with their ground state (12 atoms, 96 k-points, further k-points of its own for the field's response): 46 s on 4 vCPUs (Intel Xeon 6975P-C).", "pydefect, finite-size charge corrections, 41 runs: 2 to 3 s each on 4 vCPUs, summing to 96 s.", "Its runs, timed or not, include those on the perfect crystal, and the semilocal search for the defect's structures."]}}